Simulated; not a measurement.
{"formula": "CoNiZn2", "space_group": "P4/mmm", "property": "magnetocrystalline anisotropy and orbital moments", "method": {"name": "r²SCAN with spin–orbit coupling, in the projected form, by second variation, summed by tetrahedra", "program": "dft", "known_error": "On 20 ferromagnetic metals in our tests, given their measured structures and orders, it had the measured easy direction for 16 and the anisotropy constant within a factor of two for 10, but another order can reverse its sign. r²SCAN has no unique form for spins that can tilt. On 60 random magnets with small cells, in the DFT code but with smearing, older PAW data and coarser k-meshes, the spin–orbit part in its multicollinear form, which we trust less, differed from the projected form's by a median of 21%, and had the other sign for 6. In the projected form, second variation came within 10% of self-consistent runs for 56 of the 58 of those that had both."}, "notes": ["The anisotropy is for 0 K, and includes the dipolar energy. We haven't tested the orbital moments against measurements.", "The remaining notes are on the crystal's structure and ground state.", "r²SCAN puts the magnetic metals Cr, Fe and Co too low in energy beside many of their compounds, so one that has been made can seem unstable, most of all where that element is among its competing phases.", "r²SCAN can give a metal moments that are too large, or that the real one lacks, and can choose the wrong order."], "caution": "The crystal's structure or ground state is in some doubt; see the notes after the results.", "structure": {"cell": {"a": 4.016, "c": 2.909}, "sites": [["Co", "1a", 0, 0, 0], ["Ni", "1c", 0.5, 0.5, 0], ["Zn", "2e", 0, 0.5, 0.5]], "relaxed_in": "r²SCAN", "starting_structure": "a calculated one from the Alexandria database"}, "values": {"anisotropy_constant_MJ_per_m3": 0.41, "anisotropy_energy_meV_per_magnetic_atom": 0.12, "easy_axis": "a", "hard_axis": "c", "direction_is_clear_of_the_k_point_error": true, "orbital_moments_μB": {"spins along a": {"Co": 0.073}, "spins along b": {"Co": 0.071}}}, "ground_state": {"method": "r²SCAN", "program": "dft", "energy_above_hull_meV_per_atom": 79, "magnetic_order": "antiferromagnetic"}, "notes_on_the_results": {"notes": ["In the calculated order, spins are opposed in all of the Co–Co pairs at 2.91 Å and in half at 4.02 Å. The real crystal's pattern can be another.", "Spin–orbit coupling is added to the collinear state by second variation. In r²SCAN the spin moments within atomic spheres are Co ±1.42 μB.", "The easiest direction is a. Spins along b cost 0.121 meV per magnetic atom more, and along c, the hardest, 0.330. The barrier between the first two is K = 0.41 MJ/m³, to within about 0.05 from the k-points and how they are summed. The order has less symmetry than the crystal, and this is for the domain whose spins are reversed by the shortest step along b and kept by that along a.", "In meV per magnetic atom, the energy along b less that along a is made of +0.091 from spin–orbit coupling in second variation with smearing, +0.027 from removing the smearing and +0.003 from the dipolar fields between the atoms (without a sample's shape). Half the change in each element's spin–orbit energy is Co +0.072, Ni +0.034, Zn −0.013. That splits what two elements cause together equally between them, and would add up to the first part if second order were exact.", "Orbital moments are means over a site's atoms, projected on orthogonalised (Löwdin) atomic orbitals, in second variation, and positive where parallel to the atom's spin.", "The dipolar part is summed over the spin density of the run without spin–orbit coupling. It leaves out each atom's field on itself, taking an atom to be all the points that lie nearest to it.", "In its projected form, r²SCAN sees the spin density only along the direction that is being tested, so a tilt of the spins away from that direction has no exchange field.", "The finest k-mesh has 4,096 points. The directions' energies are summed on it by tetrahedra, which have no smearing but converge more slowly with the k-mesh. The density, the spin and orbital moments and the elements' shares have a Gaussian smearing of 0.1 eV. The PAW data and the cutoff, of 561 eV, are the defaults of the DFT code.", "The remaining notes are on the crystal's structure and ground state.", "Another structure of this formula, one built by analogy with a form of NiRhZn₂, in space group Fm-3m, lies 8 meV per atom below the crystal.", "A non-collinear magnetic order, of which none was calculated, is likely to be lower."]}, "run_times": {"this_property": ["r²SCAN single point (8 atoms, 512 k-points, spin-polarised): 25 s on 4 vCPUs (Intel Xeon).", "NumPy and SciPy, dipolar sum over the spin density: 4 s on 4 vCPUs (Intel Xeon).", "r²SCAN single point with force-theorem magnetic anisotropy, continued from the converged state (8 atoms, 512 k-points, 4,096-point k-mesh for the non-self-consistent bands, spin-polarised): 4.1 min on 4 vCPUs (Intel Xeon).", "Together these used 18 vCPU-minutes."]}}